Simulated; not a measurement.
{"title": "A matched pair for the selective deposition of HfO₂: HfCl₄, with pyridine as the inhibitor, on TiN(100) and on SiO₂", "precursor": "HfCl₄ [hafnium tetrachloride]", "inhibitor": "pyridine", "co-reactant": "H₂O [water]", "series": ["Selective deposition: HfCl₄ [hafnium tetrachloride], after pyridine, on two surfaces. The first is each member in turn, and the second is amorphous SiO₂ with 4.1 OH per nm²", "Selective deposition: each precursor, after pyridine, on two surfaces. The first is bare TiN(100), and the second is amorphous SiO₂ with 4.1 OH per nm²", "Selective deposition: HfCl₄ [hafnium tetrachloride], after each inhibitor, on two surfaces. The first is bare TiN(100), and the second is amorphous SiO₂ with 4.1 OH per nm²"], "method": "Plane-wave PAW DFT, on periodic slabs. Learned potentials quenched any glass and proposed the poses and paths, and r²SCAN+rVV10 refined the lowest, so it gives the structures, bond lengths and charges. The other functionals' energies are single points on those structures, with hybrids only where the slab has a gap. A lower pose or path may exist, and only a few sorts of first reaction were searched. On a layer those were up to three sorts at what is left of the surface, and one attack on the inhibitor.", "known_errors": "Such calculations failed our test of whether they predict a measured selectivity. A kinetic rule, which we fixed beforehand, turned their energies into a call of growth on one surface, on the other, or with no selectivity. It was right for 22 of 50 published cases (44%), where always saying “no selectivity” is right for 25. Of the 25 selective cases it got 6 and had 3 backwards, and it called 9 of the other 25 selective. Where all the functionals agreed it was right for 19 of 38. On 24 further cases it got 11, as does that same guess. This tests the slabs, the energies and that rule together, and says nothing of any one energy's accuracy. The simpler comparisons of rates that are given here weren't tested themselves, and neither they nor the methods' agreement should be read as a forecast of whether or where a film grows. Each surface is one small, ideal patch, which is taken to stay as it is. A rate is that of the most reactive site that was found, however scarce, so a face with few such sites can seem as reactive as one with many. Steps, grain boundaries, dirt, later reactions, the precursor's decomposition in the gas and the growth of nuclei are left out, so a ratio of first steps' rates isn't a film's selectivity. This method's transition states missed our check against measurements: r²SCAN+rVV10 put 18 of 19, mostly of small molecules on silicon and metals, lower against the gas than experiments do, and was off by 0.38 eV on average (76% of their mean size, or 3.7 decades in a rate at 250 °C), and rev-vdW-DF2 by 0.30 eV (59%). A second check judged r²SCAN+rVV10's mean errors by pass marks that we fixed beforehand. Its measurements are mostly of small molecules, and its desorptions mostly of weakly bound ones, near 200 K. The 55 free-energy barriers to desorption from metals were 22% off, mostly too high, which passes, but is no better than guessing one value for all (rev-vdW-DF2 was 30% off, mostly too low, and misses). Without Au and Ag r²SCAN+rVV10's error is 32%, which would miss. The 31 on bare oxides and graphite were 18% off, which passes (rev-vdW-DF2 was 29% off, and misses). The 20 prefactors of desorption were 1.5 decades off, mostly too high, which only just passes, but is no better than guessing one value for all. The 16 free-energy barriers to a first reaction on metals were 26% off, mostly too low, which misses (rev-vdW-DF2 was 26% off, mostly too low, and misses). The 14 free-energy barriers to a layer's decomposition on metals were 51% off, mostly too high, which misses, and is no better than guessing one value for all (rev-vdW-DF2 was 50% off, and misses). The worst was four times too high, in a perfect layer that left its fragments no free site, and 3 more layers gave no value. The 10 chances that a precursor reacts at a collision were 4.2 decades off, too high in 8, which misses, and is no better than guessing one value for all (rev-vdW-DF2 was 4.0 decades off, too high in 8, and misses). About half of those references are our estimates from the dose that saturates a face, whereas the calculation is for its best site. The 12 chances that H₂ or CH₄ reacts at a collision with a metal were 1.6 decades off, too high in 12, which passes (rev-vdW-DF2 was 1.0 decades off, too high in 10, and passes). The 43 full layers' densities were 27% off, which misses. On metals the outcome was right for 42 of 43 molecules that react on heating, and 18 of 27 that leave whole, which misses. Another 5 of its slowest cases hadn't ended. No rate was checked for a precursor of Mo, Ru or Hf, on a native oxide, or for any precursor on a layer. The SiO₂ slab isn't in its lowest form. The values here count from the slab as it was prepared, unless they say otherwise.", "definitions": "Energies are electronic ones, in eV, with no zero-point term. A binding energy, a top and a reaction energy count from the surface and the molecule apart, and are negative where they lie lower. A reaction's top is its highest saddle, or what stands in for one, and its products may lie higher still. Its barrier is that top above the whole molecule's bound state, as it's given. No barrier was searched between that state and the gas or a path's start, so the desorption barrier is taken as the binding's size. A reaction's values are those of the site where its path was followed, and its product may lie lower at another. A table of the fastest reaction's rates takes each method's own fastest at each temperature. But on a layer each reaction's way in from the gas was followed too, and gives the top where it's the harder step. A layer's loss counts from the intact layer, with any co-reactant apart. It's that of one of the better-held molecules, so a weaker one may go sooner, and the last ones later. A method that has no value for it is given r²SCAN+rVV10's in the fates. Those and the uptakes are a freshly dosed layer's, before any co-reactant. A star marks what is bound to the surface, and ·H a molecule or ligand that has taken up a hydrogen.", "rates": {"about": "Rates are by transition-state theory, from each named method's energies on r²SCAN+rVV10's structures, with a value for each temperature. The spread is the range of the methods' logarithms. rev-vdW-DF2 and optB88-vdW are close kin, so their agreement shows little. Gases are ideal, with their translation, rigid rotation, symmetry number and spin. Calculated vibrations are r²SCAN+rVV10's harmonic ones, of the whole molecule and of the surface's light atoms that it engages. A small imaginary one counts as real, and any under 50 cm⁻¹ is raised to that. Vibrations from the clean face are r²SCAN+rVV10's harmonic ones for the same sort of state without the inhibitor, so they leave out any entropy that crowding takes. Estimated vibrations come from a rule of ours, which turns a gas's rigid motions into soft vibrations and is fitted to calculated ones, so their prefactors are only typical ones. On 919 calculated states, most of them outside that fit, it misses the free energy's thermal part by 12% on average (about 13-fold in a rate at 280 °C), and by far more with bulky ligands, so it's shifted to match a like calculated state where there is one. Every site is taken to cover 0.2 nm², to match the calculated one, to ignore its neighbours and to trap each molecule that strikes it while it's empty. Desorption follows from that by detailed balance. “At once” marks a constant over kT/h, about 10¹³ s⁻¹, where this theory fails and no spread is given. A reaction's rate is how fast an unreacted site is converted for good, if that were its only reaction. A product can fall back until its by-product leaves, or until a further step uses it up, which is assumed to take a second. Only the time that a site spends unreacted is counted, so a rate can exceed that step's. A layer's group that leaves as a molecule counts as lost only once it's in the gas. An H atom that splits off an arriving molecule on a metal is assumed not to return. The rate includes the wait for a molecule, so it can't exceed the collisions, and methods that all reach that limit may still differ on the barrier. Tunnelling, other conformers and a weakly bound molecule's free gliding are left out, so the spread isn't the whole error. These are single steps on an ideal face, and not rates of growth.", "celsius": [150, 250, 350], "pressures_Pa": {"precursor": 10, "inhibitor": 100, "co-reactant": 100}}, "surfaces": {"TiN(100)": {"is": "bare TiN(100)", "work_function_eV": {"r²SCAN+rVV10": 2.79}}, "SiO₂": {"is": "amorphous SiO₂ with 4.1 OH per nm²", "note": "This is one patch of 1.5 nm² of one glass, whose sites differ from each other and from other patches'. It has strained small rings, and hollows about 5 Å deep.", "slab's_band_edges_from_the_vacuum_eV": {"r²SCAN+rVV10": {"highest_filled": -8.15, "lowest_empty": -1.93}, "HSE06-D3(BJ)": {"highest_filled": -9.09, "lowest_empty": -1.75}}}}, "precursor_on_the_clean_surfaces": {"TiN(100)": {"cell": "1.16 nm², 104 atoms before the gas, 3×3 k-points and 510 eV", "whole_molecule": {"held_by": "1 bond between its Hf and the face's N and 4 bonds between its Cl and the face's Ti", "shortest_distances_Å": {"its Hf to the face's N": 2.02, "its Cl to the face's Ti": 2.61}, "its_most_stretched_bond": "Hf–Cl, by 7%", "bader_charge_of_the_bound_molecule_e": -0.6, "binding_energy_eV": {"r²SCAN+rVV10": -3.68, "rev-vdW-DF2": -3.2, "optB88-vdW": -3.35, "spread": "0.48 eV (13%)"}, "vibrations": "calculated", "desorption": {"log10_prefactor_per_second_at_250_C": 18.3, "log10_rate_constant_per_second": {"r²SCAN+rVV10": [-24.1, -16.0, -10.5], "rev-vdW-DF2": [-18.4, -11.3, -6.6], "optB88-vdW": [-20.2, -12.8, -7.8], "spread": [5.7, 4.7, 3.9]}}}, "fastest_reaction_by_r²SCAN+rVV10_at_250_C": {"equation": "HfCl₄ → HfCl₃* + Cl*", "doubts": ["Some of these results are doubtful; see the notes after them."], "sort": "scission of its Hf–Cl bond", "lengths_at_its_top_Å": {"Hf–Cl, parting": 3.93}, "bader_charge_of_the_gas's_atoms_at_its_end_e": -0.65, "reaction_energy_eV": {"r²SCAN+rVV10": -2.14, "rev-vdW-DF2": -1.76, "optB88-vdW": -1.93, "spread": "0.38 eV (18%)"}, "vibrations": "calculated", "log10_prefactor_per_second_at_250_C": 13.5, "notes_on_the_results": {"doubts": ["By r²SCAN+rVV10 at 250 °C its product mostly falls back, so its rate rests on the assumed further step, and would be higher if that is quicker."]}}}, "SiO₂": {"cell": "1.45 nm², 101 atoms before the gas, 1×1 k-points and 540 eV", "whole_molecule": {"held_by": "2 bonds between its Hf and the face's O and 2 hydrogen bonds between its Cl and the face's H", "shortest_distances_Å": {"its Hf to the face's O": 2.32, "its Cl to the face's H": 2.36}, "its_most_stretched_bond": "Hf–Cl, by 6%", "bader_charge_of_the_bound_molecule_e": -0.04, "binding_energy_eV": {"r²SCAN+rVV10": -1.32, "rev-vdW-DF2": -1.03, "optB88-vdW": -1.28, "HSE06-D3(BJ)": -1.36}, "vibrations": "calculated", "desorption": {"log10_prefactor_per_second_at_250_C": 17.4, "log10_rate_constant_per_second": {"r²SCAN+rVV10": [3.0, 5.7, 7.6], "rev-vdW-DF2": [6.4, 8.5, 9.9], "optB88-vdW": [3.5, 6.2, 8.0], "HSE06-D3(BJ)": [2.5, 5.4, 7.3], "ωB97M-V": [1.6, 4.6, 6.7], "spread": [4.8, 3.9, 3.2]}}}, "fastest_reaction_by_r²SCAN+rVV10_at_250_C": {"equation": "O–H* + HfCl₄ → O–HfCl₃* + HCl", "sort": "exchange of its Cl with the face's O–H", "lengths_at_its_top_Å": {"O–H, parting": 1.39, "H–Cl, forming": 1.43, "Hf–O, forming": 2.1}, "reaction_energy_with_the_by_product_in_the_gas_eV": {"r²SCAN+rVV10": -0.56, "rev-vdW-DF2": -0.43, "optB88-vdW": -0.59, "HSE06-D3(BJ)": -0.66, "ωB97M-V": -0.67, "spread": "0.24 eV (43%)"}, "desorption_barrier_of_the_by_product_eV": {"r²SCAN+rVV10": 0.5, "rev-vdW-DF2": 0.4, "optB88-vdW": 0.49, "HSE06-D3(BJ)": 0.43, "ωB97M-V": 0.49, "spread": "0.10 eV (20%)"}, "vibrations": "calculated", "log10_prefactor_per_second_at_250_C": 12.5}}}, "inhibitor_on_the_clean_surfaces": {"TiN(100)": {"cell": "1.16 nm², 104 atoms before the gas, 3×3 k-points and 510 eV", "whole_molecule": {"held_by": "1 bond between its N and the face's Ti and 1 bond between its C and the face's Ti", "shortest_distances_Å": {"its N to the face's Ti": 2.06, "its C to the face's Ti": 2.26}, "its_most_stretched_bond": "C–C, by 6%", "bader_charge_of_the_bound_molecule_e": -1.06, "binding_energy_eV": {"r²SCAN+rVV10": -1.34, "rev-vdW-DF2": -0.94, "optB88-vdW": -1.07, "spread": "0.40 eV (30%)"}, "vibrations": "calculated", "desorption": {"log10_rate_constant_per_second": {"r²SCAN+rVV10": [2.6, 5.6, 7.6], "rev-vdW-DF2": [7.4, 9.5, 10.9], "optB88-vdW": [5.8, 8.2, 9.8], "spread": [4.8, 3.9, 3.3]}}}, "fastest_reaction_by_r²SCAN+rVV10_at_250_C": {"equation": "pyridine → C₅H₄N* + H*, by C–H scission, on the face's metal atoms", "doubts": ["Some of these results are doubtful; see the notes after them."], "sort": "scission of one of its C–H bonds on the face's metal atoms", "lengths_at_its_top_Å": {"C–H, parting": 1.75}, "bader_charge_of_the_gas's_atoms_at_its_end_e": -1.12, "reaction_energy_eV": {"r²SCAN+rVV10": -0.69, "rev-vdW-DF2": -0.35, "optB88-vdW": -0.56, "spread": "0.34 eV (49%)"}, "vibrations": "calculated", "log10_prefactor_per_second_at_250_C": 14.2, "notes_on_the_results": {"doubts": ["By r²SCAN+rVV10 at 250 °C its H could return within a second, so its rate holds only if that H is carried off."]}}, "other_reactions": [{"equation": "pyridine → C₅H₄N* + H*, by C–H scission, with the H going to the face's N", "r²SCAN+rVV10": {"reaction_energy_eV": -0.17}, "notes_on_the_results": {"doubts": ["At 250 °C its product mostly falls back."]}}]}, "SiO₂": {"cell": "1.45 nm², 101 atoms before the gas, 1×1 k-points and 540 eV", "whole_molecule": {"held_by": "1 hydrogen bond between its N and the face's H", "shortest_distances_Å": {"its N to the face's H": 1.55}, "bader_charge_of_the_bound_molecule_e": 0.1, "binding_energy_eV": {"r²SCAN+rVV10": -1.17, "rev-vdW-DF2": -1.15, "optB88-vdW": -1.32, "HSE06-D3(BJ)": -1.28, "ωB97M-V": -1.12, "spread": "0.20 eV (17%)"}, "vibrations": "calculated", "desorption": {"log10_prefactor_per_second_at_250_C": 16.7, "log10_rate_constant_per_second": {"r²SCAN+rVV10": [3.8, 6.3, 7.9], "rev-vdW-DF2": [4.1, 6.5, 8.1], "optB88-vdW": [2.1, 4.9, 6.8], "HSE06-D3(BJ)": [2.5, 5.3, 7.1], "ωB97M-V": [4.4, 6.7, 8.3], "spread": [2.3, 1.8, 1.5]}}}, "reactions": "None was found, of the sorts that are searched."}}, "inhibitor_layers": {"TiN(100)": {"form": "a layer of C₅H₄N from pyridine, held by C–Ti and N–Ti bonds (pyridine → C₅H₄N* + ½ H₂)", "doubts": ["Some of these results are doubtful; see the notes after them."], "molecules_in_the_cell": 8, "molecules_per_nm2": 4.5, "height_Å": 5.4, "bonds_to_the_face": {"C–Ti": {"for_each_molecule": 1.0, "mean_Å": 2.22}, "N–Ti": {"for_each_molecule": 1.0, "mean_Å": 2.19}}, "share_of_the_face_hidden_from_above": 0.89, "widest_opening_from_above_Å": 1.6, "widest_opening_with_one_missing_Å": 2.1, "energy_of_adding_the_first_eV": {"r²SCAN+rVV10": -0.8, "rev-vdW-DF2": -0.61, "optB88-vdW": -0.74, "spread": "0.19 eV (24%)"}, "loss_by_H₂O": {"equation": "C₅H₄N* + H₂O → pyridine + OH*", "reaction_energy_with_the_by_product_in_the_gas_eV": {"r²SCAN+rVV10": -0.54, "rev-vdW-DF2": -0.56, "optB88-vdW": -0.46, "spread": "0.10 eV (19%)"}, "vibrations": "calculated", "log10_rate_per_molecule_per_second": {"r²SCAN+rVV10": [4.1, 5.7, 5.7], "rev-vdW-DF2": [5.7, 5.7, 5.7], "optB88-vdW": [4.1, 5.7, 5.7], "spread": [1.6, 0.0, 0.0]}}, "notes_on_the_results": {"doubts": ["The program warned of the cell with 1 molecule (density in vacuum).", "The program warned of the cell with 2 molecules (density in vacuum).", "The program warned of the cell with 3 molecules (density in vacuum).", "The program warned of the cell with 4 molecules (density in vacuum).", "The program warned of the cell with 5 molecules (density in vacuum).", "The program warned of the cell with 6 molecules (density in vacuum).", "The program warned of the cell with 7 molecules (density in vacuum).", "The program warned of the cell with 8 molecules (density in vacuum).", "The program warned of the cell with 9 molecules (density in vacuum).", "The program warned of the layer with a hole (density in vacuum)."]}}, "SiO₂": {"form": "a layer of whole pyridine molecules (pyridine → pyridine*)", "doubts": ["Some of these results are doubtful; see the notes after them."], "molecules_in_the_cell": 3, "molecules_per_nm2": 2.1, "height_Å": 2.8, "hydrogen_bonds": {"the face's O–H to its N": {"for_each_molecule": 1.0, "mean_Å": 1.63}}, "share_of_the_face_hidden_from_above": 0.55, "widest_opening_from_above_Å": 5.6, "widest_opening_with_one_missing_Å": 5.7, "face's_protons_left_in_the_cell": {"O–H": 6}, "energy_of_adding_the_first_eV": {"r²SCAN+rVV10": -1.17, "rev-vdW-DF2": -1.15, "optB88-vdW": -1.32, "HSE06-D3(BJ)": -1.28, "ωB97M-V": -1.12, "spread": "0.20 eV (17%)"}, "notes_on_the_results": {"doubts": ["By r²SCAN+rVV10 this form wouldn't be taken up in 100 s at 100 Pa and then stay for a second, between 100 and 300 °C, so the layer may not form.", "The layer that we call full hides 55% of the face, not counting the face's own groups, and has an opening 5.6 Å wide. One more molecule can be added, and only our criterion on its energy stops the layer there."]}}}, "precursor_on_a_full_layer": {"TiN(100)": {"cell": "1.78 nm², with 240 atoms in the slab and its layer, 2×2 k-points and a cutoff of 510 eV", "not_searched": ["The products of an attack at the N that anchors the inhibitor, with a ligand going to the face's Ti didn't keep their bonds as DFT relaxed them."], "whole_molecule": {"held_by": "no bond or hydrogen bond, going by distances", "shortest_distances_Å": {"its Hf to an inhibitor's H": 2.91}, "height_of_its_Hf_above_the_undisturbed_layer's_highest_heavy_atom_Å": 2.8, "bader_charge_of_the_bound_molecule_e": -0.1, "binding_energy_eV": {"r²SCAN+rVV10": -0.4, "rev-vdW-DF2": -0.33, "optB88-vdW": -0.52, "spread": "0.19 eV (48%)"}, "vibrations": "estimated", "desorption": {"log10_rate_constant_per_second": {"r²SCAN+rVV10": ["at once", "at once", "at once"], "rev-vdW-DF2": ["at once", "at once", "at once"], "optB88-vdW": [11.6, 12.6, "at once"]}}}}, "SiO₂": "It wasn't calculated, since this layer isn't shown to stay at any of these temperatures, by any of the methods."}, "precursor_on_a_layer_with_one_molecule_missing": {"TiN(100)": {"cell": "1.78 nm², with 230 atoms in the slab and its layer, 2×2 k-points and a cutoff of 510 eV", "not_searched": ["The products of an attack at the N that anchors the inhibitor, with a ligand going to the face's Ti didn't keep their bonds as DFT relaxed them."], "whole_molecule": {"held_by": "bonding of its Hf to an inhibitor's C and bonding of its Cl to the face's Ti", "shortest_distances_Å": {"its Cl to the face's Ti": 2.53, "its Hf to an inhibitor's C": 2.28}, "height_of_its_Hf_above_the_undisturbed_layer's_highest_heavy_atom_Å": -0.4, "bader_charge_of_the_bound_molecule_e": -0.4, "binding_energy_eV": {"r²SCAN+rVV10": -1.2, "rev-vdW-DF2": -0.74, "optB88-vdW": -0.99, "spread": "0.46 eV (38%)"}, "vibrations": "estimated", "desorption": {"log10_prefactor_per_second_at_250_C": 18.0, "log10_rate_constant_per_second": {"r²SCAN+rVV10": [4.5, 7.1, 8.8], "rev-vdW-DF2": [10.0, 11.5, 12.5], "optB88-vdW": [7.0, 9.1, 10.6], "spread": [5.5, 4.4, 3.7]}}}, "fastest_reaction_by_r²SCAN+rVV10_at_250_C": {"equation": "HfCl₄ → HfCl₃* + Cl*", "doubts": ["Some of these results are doubtful; see the notes after them."], "sort": "scission of its Hf–Cl bond", "lengths_at_its_top_Å": {"Hf–Cl, parting": 3.52}, "reaction_energy_eV": {"r²SCAN+rVV10": -0.98, "rev-vdW-DF2": -0.55, "optB88-vdW": -0.74, "spread": "0.43 eV (44%)"}, "vibrations": "from the clean face and estimated", "log10_prefactor_per_second_at_250_C": 13.1, "notes_on_the_results": {"doubts": ["By r²SCAN+rVV10 at 250 °C its product mostly falls back, so its rate rests on the assumed further step, and would be higher if that is quicker.", "Its saddle wasn't followed down to the reactants and the products.", "Other bonds changed too, or an inhibitor was pushed up, and the energies include that."]}}}, "SiO₂": "It wasn't calculated, since this layer isn't shown to stay at any of these temperatures, by any of the methods."}, "comparison": {"about": "These are calculated steps on ideal slabs, and no forecast of whether or where a film grows, even where the methods agree. A rule that we built on such steps called 22 of 50 published cases of selective deposition rightly (44%), where always saying “no selectivity” gets 25. What follows comes from the same states as the rates above. The precursor's uptake is how often an empty site gains it for at least a second. Where the bound molecule stays that long, every collision is assumed to count, less any that a calculated saddle before that state turns back. Otherwise it's the collisions times the chance of its likeliest reaction that leaves its central atom there. It has a range where a product can fall back or carry that atom off, or where the whole molecule, if it ignored its neighbours, would fill most sites but leaves within a second, as the further step that uses that state up takes a second or no time. Where r²SCAN+rVV10 has a by-product leave within that second, its calculated exit is the further step, and gives no range. By our own criterion the inhibitor stays where a lone molecule takes the layer's form within 100 s at 100 Pa, and then can't return to the gas within a second. A form that loses an H to a metal, or an acidic one to a bare metallic nitride's N or a metal's adsorbed O (whose hop to the metal is assumed), stays instead unless it's over 0.2 eV uphill in free energy, with that H adsorbed or gone as H₂ at 0.1 Pa, and always where we lack the H's energy. The layer is then taken to be complete, unless heat removes one of its molecules, or takes one over the top of a scission on a metal (other than a β hydrogen's), within a second, which may only thin it, and the precursor then has no rate. Nor has it where a form that wouldn't last crosses such a top, or loses one of two fragments other than H, sooner than it returns to the gas. Otherwise, where no form stays the surface is taken to be clean, though a few molecules may still break there, and where only another form does, whose layer wasn't calculated, the precursor has no rate. A layer is full by our own cut-off on what a further molecule gains, and a missing molecule's site is as it was before the inhibitor came. Further bonds, cross-links and reactions of a molecule's leftover ligands are left out, and only a few sorts of loss were searched. A form that has given off a by-product is assumed not to return, though on a hydroxylated oxide it might, by taking a neighbouring OH's proton.", "the_inhibitor's_fate": {"TiN(100)": {"note": "These leave out its decomposition, which has no calculated rate.", "r²SCAN+rVV10": ["stays unless it decomposes", "stays unless it decomposes", "stays unless it decomposes"], "rev-vdW-DF2": ["stays unless it decomposes", "stays unless it decomposes", "stays but may not fill its layer"], "optB88-vdW": ["stays unless it decomposes", "stays unless it decomposes", "stays unless it decomposes"]}, "SiO₂": {"r²SCAN+rVV10": ["doesn't stay", "doesn't stay", "doesn't stay"], "rev-vdW-DF2": ["doesn't stay", "doesn't stay", "doesn't stay"], "optB88-vdW": ["doesn't stay", "doesn't stay", "doesn't stay"], "HSE06-D3(BJ)": ["doesn't stay", "doesn't stay", "doesn't stay"], "ωB97M-V": ["doesn't stay", "doesn't stay", "doesn't stay"]}}, "log10_of_the_precursor's_uptake_on_TiN(100)_over_that_on_SiO₂": {"without the inhibitor": {"r²SCAN+rVV10": [0.0, 0.0, 0.0], "rev-vdW-DF2": [0.1, 0.4, 1.0], "optB88-vdW": [0.0, 0.0, 0.1], "spread": [0.1, 0.4, 1.0]}}, "at_250_C": {"the inhibitor": "By r²SCAN+rVV10, on TiN(100) the inhibitor stays unless it decomposes, and on SiO₂ it doesn't stay. On TiN(100) the layer's form lasts only if the H that it loses is carried off. On TiN(100) H₂O removes a better-held molecule of the layer in about 10^-6 s (C₅H₄N* + H₂O → pyridine + OH*, -0.5 eV). What that leaves can differ from the calculated gap. On TiN(100) no rate is given for the layer's loss by heat.", "without the inhibitor": "By r²SCAN+rVV10, on TiN(100) the precursor binds by 3.7 eV and stays, and is assumed to be taken up at every collision, which is an upper limit, as any barrier on its way in is left out. On SiO₂ the precursor is taken up by reacting (O–H* + HfCl₄ → O–HfCl₃* + HCl), at about 10^4 s⁻¹. Its calculated uptake is within tenfold on the two by all 3 methods. It's over 1 s⁻¹ on both by all 3 methods."}}, "run_times": {"about": "Measured hours of all the calculations that this pair draws on, most of which other records share. A card is a GPU.", "programs": ["dft", "dft", "PET-MAD-S 1.6.0", "simple-dftd3 1.7"], "r²SCAN+rVV10": {"core_hours": 754.88}, "rev-vdW-DF2": {"core_hours": 94.98}, "optB88-vdW": {"core_hours": 107.02}, "HSE06-D3(BJ)": {"core_hours": 0.19, "card_hours": 0.05}, "ωB97M-V": {"core_hours": 0.42, "card_hours": 0.11}, "searches, and other runs": {"core_hours": 373.92, "card_hours": 0.2}}}